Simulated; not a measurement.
{"material": "amorphous As₃₁Te₅₃Se₁₆", "family": "selector and phase-change alloys", "design": {"base": "Te", "second": "As", "second_percent": 31, "third": "Se", "third_percent": 16, "fourth": null, "fourth_percent": 0}, "nominal_atomic_percent": {"As": 31.0, "Se": 16.0, "Te": 53.0}, "method": "One cell of this glass, which learned potentials quenched from the melt and DFT then relaxed. One cell's values scatter about the glass's. The melts were cooled under a load, which was chosen to bring six trial glasses near their measured densities. So fast a quench leaves more disorder than a real glass has, and the composition may really crystallise or unmix. VASP then calculated the cells in r²SCAN+rVV10 at one k-point, without spin. A cell counts as relaxed if no force is over 0.15 eV/Å. A learned potential proposes how the ions follow a strain or a field, and directions in which it slides are pinned. That can leave one cell's modulus a fifth too high. The moduli are Voigt's averages, an upper bound. Neighbours are counted within 0.4 Å of the sum of their covalent radii but not across four-membered rings, and their means are over the atoms. The mean bond length averages each kind of bond's median. The formation energy is from the elements' crystals and molecules, whose runs had their own cutoff and k-meshes, with no correction. The electrons' responses are plain r²SCAN's. The spectrum is of independent electrons on a finer mesh, with the empty bands raised by HSE06's shift. Tauc's line is fitted where α is 100,000 to 400,000 per cm. The index is at 1550 nm, from that spectrum alone. The index leaves out the defects' absorption, below the Tauc gap or under 0.25 eV in r²SCAN. A nearly gapless cell's index can be a fifth from the others'.", "check_against_measurements": {"summary": "Against measurements on chalcogenide films and glasses, this method's mean error, and its root-mean-square error in a change, were: density 3% low and 4% (32 cases, and 1 with no value); Young's modulus 14% low and 20% (32 cases); index 7% high and 11% (18 cases); dielectric constant κ 4% high and 24% (8 cases, and 2 with no value); Tauc gap 22% low and 29% (27 cases). Over amorphous materials of all sorts, they were 1% high and 2% for 50 bond lengths, and 1% high and 13% for 53 coordination numbers. Between like materials the Tauc gap did no better than predicting no change. There were too few cases to judge dielectric constant κ. No formation energy or thermal conductivity was compared.", "properties": {"density": {"bar": "met", "least_change_taken_as_resolved": "10%"}, "Young's modulus": {"bar": "missed, with an error in a change of 20%, against a bar of 13% and 44% for predicting no change", "least_change_taken_as_resolved": "22%"}, "refractive index": {"bar": "missed, with an error in a change of 11%, against a bar of 3.5% and 22% for predicting no change", "least_change_taken_as_resolved": "13%"}, "mean bond length": {"bar": "missed, with an error in a change of 2.7% among films, against a bar of 2% and 22% for predicting no change", "least_change_taken_as_resolved": "4%"}, "mean coordination number": {"bar": "missed, with an error in a change of 13% (15% among films), against a bar of 10% and 69% for predicting no change", "least_change_taken_as_resolved": "17%"}}, "failed": {"Tauc gap, between like materials": "an error in a change of 29%, against a bar of 9% and 24% for predicting no change"}}, "atoms_in_the_cell": {"As": 32, "Se": 16, "Te": 54}, "density_g_per_cm3": 5.283, "youngs_modulus_gpa": 17.477, "mean_coordination": 2.392, "mean_bond_length_angstrom": 2.637, "formation_energy_ev_per_atom": 0.088, "refractive_index": 4.279, "tauc_gap_ev": 0.781, "bulk_modulus_gpa": 15.739, "shear_modulus_gpa": 6.646, "hse06_gap_between_levels_at_gamma_ev": 0.283, "failures": ["It gave no response to a field. Its gap in r²SCAN is under 0.25 eV, which is too narrow for a finite field."], "structure_from_the_learned_potential": {"cubic_cell_side_angstrom": 14.778, "positions_angstrom": {"As": [[14.648, 13.277, 6.734], [1.301, 6.367, 7.093], [8.924, 9.976, 9.3], [4.153, 4.063, 8.299], [14.493, 14.459, 12.734], [10.405, 8.103, 6.351], [11.469, 11.284, 6.594], [1.781, 2.727, 0.94], [4.471, 1.791, 7.329], [13.501, 9.918, 8.781], [2.997, 8.321, 4.719], [8.603, 6.172, 1.751], [8.746, 8.46, 11.356], [5.053, 11.172, 4.521], [11.421, 3.807, 14.014], [3.683, 9.309, 9.663], [1.716, 3.986, 7.739], [3.549, 7.336, 6.917], [10.471, 9.394, 4.208], [2.763, 0.988, 11.512], [5.851, 9.061, 10.815], [0.993, 6.923, 9.463], [1.683, 4.926, 14.556], [10.526, 6.035, 3.334], [5.432, 10.418, 12.864], [5.259, 0.371, 9.221], [12.725, 14.736, 7.379], [1.228, 11.853, 10.323], [6.054, 3.48, 2.048], [9.248, 2.8, 3.779], [2.053, 5.357, 3.748], [14.178, 5.931, 14.672]], "Se": [[9.523, 4.49, 12.781], [11.131, 13.098, 8.145], [2.458, 10.155, 11.527], [0.746, 4.489, 9.895], [6.601, 5.617, 2.998], [0.717, 1.894, 12.445], [4.267, 7.262, 10.812], [7.457, 6.174, 8.404], [13.762, 11.187, 10.878], [9.504, 11.417, 5.122], [5.287, 8.699, 4.141], [13.2, 4.816, 12.748], [1.718, 13.146, 12.405], [2.616, 3.111, 3.162], [0.946, 9.844, 8.033], [11.322, 3.763, 3.073]], "Te": [[0.083, 14.124, 0.594], [8.351, 8.756, 2.739], [9.518, 12.376, 12.05], [13.207, 12.212, 4.826], [13.572, 2.134, 4.72], [5.133, 4.112, 14.403], [1.388, 10.446, 2.013], [11.015, 13.962, 1.828], [12.869, 3.726, 6.891], [7.677, 1.682, 12.64], [3.953, 0.853, 14.227], [4.176, 14.073, 4.933], [2.627, 10.859, 5.428], [7.171, 12.598, 2.394], [10.792, 10.602, 1.132], [14.72, 10.119, 14.453], [6.505, 6.4, 13.718], [4.075, 12.894, 8.199], [3.411, 14.371, 2.292], [7.039, 14.661, 4.354], [11.545, 1.185, 13.44], [10.495, 2.497, 7.488], [10.199, 3.772, 10.196], [9.699, 6.613, 9.455], [6.002, 14.241, 13.004], [13.739, 0.788, 9.698], [6.347, 11.683, 6.911], [5.275, 8.676, 0.053], [9.215, 5.922, 5.587], [11.053, 8.025, 14.737], [2.585, 6.618, 1.522], [3.681, 3.566, 11.233], [7.034, 8.826, 7.684], [0.93, 0.487, 5.349], [11.842, 12.248, 13.98], [7.375, 11.986, 10.056], [6.395, 3.121, 10.653], [1.936, 0.595, 8.88], [8.024, 10.442, 13.513], [10.926, 0.921, 10.744], [7.049, 2.3, 6.65], [13.174, 7.292, 9.441], [13.861, 8.055, 3.491], [4.833, 5.273, 5.935], [13.041, 7.766, 6.222], [14.201, 5.311, 3.516], [8.507, 2.968, 1.276], [7.747, 0.125, 8.337], [14.074, 1.854, 1.317], [0.607, 7.76, 13.166], [10.052, 0.312, 4.295], [3.724, 11.785, 1.318], [8.519, 14.067, 0.558], [11.316, 8.66, 12.131]]}}, "structure_relaxed_by_dft": {"cubic_cell_side_angstrom": 14.913, "positions_angstrom": {"As": [[14.244, 12.998, 7.559], [1.37, 6.471, 7.106], [8.97, 10.095, 9.354], [4.236, 4.171, 8.358], [14.779, 0.003, 12.844], [10.631, 7.928, 6.214], [11.194, 11.154, 6.854], [2.031, 2.856, 0.776], [4.452, 1.827, 7.495], [13.645, 10.083, 9.005], [3.107, 8.447, 4.763], [8.569, 5.27, 1.445], [8.78, 8.617, 11.427], [4.968, 11.401, 4.587], [11.515, 4.066, 14.019], [3.685, 9.483, 9.867], [1.772, 4.113, 7.875], [3.617, 7.515, 7.003], [10.646, 9.552, 4.088], [3.131, 1.366, 11.819], [5.909, 9.27, 10.928], [1.048, 7.094, 9.45], [1.815, 5.072, 14.517], [10.601, 5.675, 2.907], [5.582, 10.676, 13.006], [5.478, 0.462, 9.3], [12.398, 14.641, 7.591], [1.282, 12.075, 10.618], [5.906, 3.185, 2.091], [9.465, 2.538, 3.889], [2.146, 5.483, 3.61], [14.375, 5.983, 14.598]], "Se": [[9.712, 4.765, 12.652], [10.838, 12.966, 8.406], [2.591, 10.41, 11.798], [0.814, 4.627, 10.005], [6.657, 5.333, 2.957], [1.02, 2.174, 12.676], [4.344, 7.467, 11.051], [7.739, 6.389, 8.16], [13.957, 11.3, 11.116], [9.486, 11.425, 5.13], [5.371, 8.965, 4.196], [13.397, 4.789, 12.716], [1.706, 13.384, 12.666], [2.925, 3.305, 3.042], [0.959, 9.85, 8.27], [11.522, 3.411, 3.057]], "Te": [[14.771, 14.561, 0.571], [8.708, 8.447, 2.898], [9.573, 12.515, 12.026], [13.203, 12.029, 5.359], [14.2, 1.496, 5.039], [5.159, 3.901, 14.485], [1.04, 10.517, 2.034], [11.127, 13.944, 2.044], [13.365, 3.53, 6.717], [8.049, 2.302, 12.687], [4.625, 0.888, 14.696], [4.041, 14.375, 4.79], [2.563, 10.952, 5.518], [6.995, 12.704, 2.279], [10.75, 10.692, 1.189], [14.544, 10.122, 14.614], [6.424, 6.534, 14.007], [4.154, 13.186, 8.388], [2.503, 14.449, 2.464], [6.739, 14.846, 4.184], [11.542, 1.379, 13.64], [10.785, 2.845, 7.322], [10.545, 4.025, 9.907], [10.168, 6.79, 8.856], [6.552, 14.752, 13.012], [13.254, 0.661, 9.898], [6.265, 11.918, 6.952], [5.318, 8.93, 0.019], [9.355, 5.817, 5.229], [10.763, 8.067, 14.866], [2.636, 6.764, 1.389], [3.994, 3.884, 11.471], [7.055, 9.004, 7.797], [0.965, 14.712, 6.431], [11.884, 12.306, 14.174], [7.492, 12.168, 10.065], [6.626, 3.397, 10.553], [2.244, 0.955, 9.313], [8.23, 10.426, 13.396], [10.648, 1.102, 11.013], [7.006, 2.363, 6.417], [13.352, 7.474, 9.661], [13.817, 7.703, 3.547], [4.958, 5.416, 6.117], [13.217, 7.541, 6.306], [14.463, 5.036, 3.343], [8.496, 2.574, 1.387], [7.905, 0.371, 8.126], [14.413, 2.299, 1.25], [0.563, 7.919, 13.192], [10.048, 0.056, 4.434], [3.273, 12.016, 1.376], [8.656, 14.067, 0.614], [11.355, 8.659, 12.293]]}}, "run_times": ["melt and quench on a learned NEP in LAMMPS, and an anneal on PET-MAD-S 1.6, 6 runs (98 to 102 atoms): 668 to 723 s each on 4 vCPUs (Intel Xeon).", "r²SCAN+rVV10 relaxation in VASP, 6 runs (98 to 102 atoms): 1,027 to 2,093 s each on 16 vCPUs (AMD EPYC, Intel Xeon).", "a step, with no result, 4 runs: 88 to 158 s each on 16 vCPUs (AMD EPYC).", "r²SCAN+rVV10 elastic constants in VASP, 6 runs (98 to 102 atoms): 894 to 2,046 s each on 16 vCPUs (AMD EPYC, Intel Xeon).", "HSE06 levels in VASP, 4 runs (98 to 102 atoms): 189 to 269 s each on 16 vCPUs (AMD EPYC, Intel Xeon).", "r²SCAN optical spectrum in VASP, 4 runs (98 to 102 atoms): 376 to 1,090 s each on 16 vCPUs (AMD EPYC, Intel Xeon)."]}